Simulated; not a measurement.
{"formula": "LiHgSBr", "space_group": "Pmma", "property": "electric field gradients and quadrupole couplings", "method": {"name": "r²SCAN+rVV10", "program": "dft", "known_error": "These runs use's own PAW data, which differ from the ground state's."}, "notes": ["The gradients are for atoms at rest. Vzz is the tensor's principal value of largest size. A coupling is the size of eQVzz/h, for the isotope's tabulated quadrupole moment Q (Stone, IAEA, INDC(NDS)-0833, 2021). A site's number counts its element's sites in the structure's order.", "Spin–orbit coupling is left out, which can move the gradients at and beside Hg. In our tests it moved some heavy elements' by next to nothing, and Bi's in Bi₂Se₃ by over half.", "The remaining notes are on the crystal's structure and ground state.", "The gap in r²SCAN+rVV10 is typically 20 to 30% too narrow, by our tests."], "structure": {"cell": {"a": 10.081, "b": 4.377, "c": 9.202}, "sites": [["Li", "4i", 0.0912, 0, 0.283], ["Hg", "2b", 0, 0.5, 0], ["Hg", "2f", 0.25, 0.5, 0.7234], ["S", "4j", 0.0161, 0.5, 0.7441], ["Br", "2e", 0.25, 0, 0.0565], ["Br", "2e", 0.25, 0, 0.4872]], "relaxed_in": "r²SCAN+rVV10", "starting_structure": "a calculated one, made by putting other elements into a structure from the Materials Project or the Crystallography Open Database and relaxing it with the learned potential PET-OMat"}, "values": {"sites": {"Li": {"Vzz_1e21_V_per_m2": 0.064, "asymmetry": 0.55, "isotope": "7Li", "quadrupole_coupling_size_MHz": 0.062, "highest_NQR_line_MHz": 0.032}, "Hg1": {"Vzz_1e21_V_per_m2": -68.3, "asymmetry": 0.02, "Vzz_axis": "towards a neighbouring S", "isotope": "201Hg", "quadrupole_coupling_size_MHz": 640, "highest_NQR_line_MHz": 320}, "Hg2": {"Vzz_1e21_V_per_m2": -63.1, "asymmetry": 0.01, "Vzz_axis": "along a (towards a neighbouring S)", "isotope": "201Hg", "quadrupole_coupling_size_MHz": 591, "highest_NQR_line_MHz": 295}, "S": {"Vzz_1e21_V_per_m2": -14.7, "asymmetry": 0.37, "isotope": "33S", "quadrupole_coupling_size_MHz": 24.7, "highest_NQR_line_MHz": 12.6}, "Br1": {"Vzz_1e21_V_per_m2": -4.66, "asymmetry": 0.71, "isotope": "79Br", "quadrupole_coupling_size_MHz": 34.8, "highest_NQR_line_MHz": 18.8}, "Br2": {"Vzz_1e21_V_per_m2": 6.1, "asymmetry": 0.39, "isotope": "79Br", "quadrupole_coupling_size_MHz": 45.5, "highest_NQR_line_MHz": 23.3}}}, "ground_state": {"method": "r²SCAN+rVV10", "program": "dft", "energy_above_hull_meV_per_atom": 38, "magnetic_order": "none"}, "notes_on_the_results": {"notes": ["We haven't compared a gradient at Hg1 and Hg2 with measurement, so the known error doesn't cover it."]}, "run_times": {"this_property": ["r²SCAN+rVV10 single point with electric field gradients (16 atoms, 108 k-points): 50 s on 4 vCPUs (Intel Xeon)."]}}